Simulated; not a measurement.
{"formula": "Na2TlYCl6", "space_group": "R-3", "property": "refractive index and optical absorption", "method": {"name": "r²SCAN with spin–orbit coupling, by independent particles, with the shift that would give HSE06's gap without the coupling, and without excitons, local fields or phonons", "program": "dft", "known_error": "In our tests it missed 15 measured gaps of compounds of Tl, Pb or Bi by 0.4 eV on average, mostly too low, and eight refractive indices were 4% too high."}, "notes": ["Each transition is smeared by 0.1 eV, which limits how well an onset is placed.", "In our tests on five halides of Tl or Pb, HSE06's gap with the coupling was 0.4 to 1.0 eV narrower than the measured one.", "The remaining notes are on the crystal's structure and ground state.", "The gap of a halide in r²SCAN+rVV10 is typically 25 to 35% too narrow, by our tests.", "With spin–orbit coupling a gap in r²SCAN+rVV10 is usually too narrow, so it needn't be nearer the real one than the gap without."], "structure": {"cell": {"a": 7.261, "c": 19.164}, "sites": [["Na", "6c", 0, 0, 0.3093], ["Tl", "3a", 0, 0, 0], ["Y", "3b", 0, 0, 0.5], ["Cl", "18f", 0.0236, 0.2995, 0.4164]], "relaxed_in": "r²SCAN+rVV10", "starting_structure": "a calculated one, made by putting other elements into a structure from the Materials Project or the Crystallography Open Database and relaxing it with the learned potential PET-OMat"}, "values": {"refractive_index_at_long_wavelengths": 1.72, "electronic_permittivity": 2.96, "refractive_index_at_589_nm": 1.75, "refractive_index_at_589_nm_by_polarisation": {"across c": 1.76, "along c": 1.75}, "birefringence_at_long_wavelengths": 0.006, "birefringence_at_589_nm": 0.007, "abbe_number": 30, "onset_of_direct_absorption_at_1_per_μm_eV": 5.12, "onset_above_band_gap_eV": 0.0, "onset_of_direct_absorption_at_10_per_μm_eV": 5.23, "direct_absorption_at_589_nm_per_μm": 0, "efficiency_of_an_ideal_solar_cell_0.5_μm_thick_by_direct_absorption_percent": 0.0}, "ground_state": {"method": "r²SCAN+rVV10", "program": "dft", "energy_above_hull_meV_per_atom": 54, "magnetic_order": "none"}, "notes_on_the_results": {"notes": ["Every transition is moved up by 0.63 eV, which without the coupling would make the least direct gap 5.52 eV, as in HSE06. The coupling narrows r²SCAN's least direct gap by 0.41 eV, to 4.49 eV, which the shift makes 5.12 eV. It narrows r²SCAN's band gap by 0.32 eV, and the same change turns the 5.44 eV in HSE06 into 5.12 eV.", "Up to 12 eV, the mean ε₂, smoothed by 0.1 eV, has peaks of 1.8 at 5.4 eV and 4.8 at 7.0 eV.", "Without the coupling, by the same functional and shift, absorption would reach 1 per μm at 5.52 eV, which is 0.08 eV above its band gap of 5.44 eV; the index at 589 nm would be 1.75; the Abbe number would be 31.3; a film's efficiency would be 0.0%."]}, "run_times": {"this_property": ["r²SCAN single point, 2 runs (10 atoms): 7 s (50 k-points) and 11 s (5×5×5 k-mesh) on 4 vCPUs (Intel Xeon).", "r²SCAN single point with band energies, 2 runs (10 atoms, 50 k-points): 8 s (bands at 11 k-points) and 12 s (bands at 42 k-points) on 4 vCPUs (Intel Xeon).", "HSE06 single point with band energies (10 atoms, 25 k-points, bands at 3 k-points): 20 s on 16 vCPUs (Intel Xeon).", "r²SCAN+SOC single point with band energies (10 atoms, 50 k-points, with a search for the band edges over many further k-points): 7 s on 16 vCPUs (AMD EPYC).", "r²SCAN+SOC single point with independent-particle optics (10 atoms, 4×4×4 k-mesh, 12×12×12 k-mesh for the optics, 198 bands): 2.2 min on 16 vCPUs (AMD EPYC).", "r²SCAN single point with independent-particle optics (10 atoms, 4×4×4 k-mesh, 12×12×12 k-mesh for the optics, 99 bands): 46 s on 16 vCPUs (Intel Xeon).", "r²SCAN single point with independent-particle optics (10 atoms, 4×4×4 k-mesh, 99 bands, k·p interpolation between the k-points): 56 s on 4 vCPUs (Intel Xeon).", "Together these used 61 vCPU-minutes."]}}